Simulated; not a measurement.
{"formula": "Tl2CuRhF6", "space_group": "Fm-3m", "property": "electric field gradients and quadrupole couplings", "method": {"name": "r²SCAN", "program": "dft", "known_error": "In our tests on 74 crystals, 83 quadrupole couplings of various elements lay typically 10% from the measured ones, and within 25% four times in five, though small ones can be far off."}, "notes": ["The gradients are for atoms at rest. Vzz is the tensor's principal value of largest size.", "Spin–orbit coupling is left out, which can move the gradients at and beside Tl. In our tests it moved some heavy elements' by next to nothing, and Bi's in Bi₂Se₃ by over half.", "The remaining notes are on the crystal's structure and ground state.", "r²SCAN puts Cu's and Ag's filled d levels too high, so such a compound's gap is typically 1 to 2 eV too narrow, and can close."], "values": {"sites": {"Tl": {"Vzz_1e21_V_per_m2": 0.0}, "Cu": {"Vzz_1e21_V_per_m2": 0.0}, "Rh": {"Vzz_1e21_V_per_m2": 0.0}, "F": {"Vzz_1e21_V_per_m2": 15.5, "asymmetry": 0.0, "Vzz_axis": "along ⟨100⟩ (along its bonds to Cu and Rh)"}}}, "structure": {"cell": {"a": 8.33}, "sites": [["Tl", "8c", 0.25, 0.25, 0.25], ["Cu", "4a", 0, 0, 0], ["Rh", "4b", 0.5, 0.5, 0.5], ["F", "24e", 0.2543, 0, 0]], "relaxed_in": "r²SCAN", "starting_structure": "a calculated one from the Open Quantum Materials Database"}, "ground_state": {"method": "r²SCAN", "program": "dft", "energy_above_hull_meV_per_atom": 41, "magnetic_order": "none"}, "notes_on_the_results": {"notes": ["Among the atoms of F, Vzz lies along 3 different directions.", "By Löwdin's projections, F's p orbital along the axis of Vzz holds 1.74 electrons, and the two across it 1.93 each on average. These counts move charge from anions to cations, so they compare only between sites with like neighbours, and to about 0.03 electron. In our tests an imbalance of under 0.2 electron followed the gradient poorly."]}, "run_times": {"this_property": ["r²SCAN single point with electric field gradients (10 atoms, 7×7×7 k-mesh): 4 s on 4 vCPUs (AMD EPYC).", "r²SCAN single point (10 atoms, 7×7×7 k-mesh): 10 s on 4 vCPUs (Intel Xeon).", "Together these used 56 vCPU-seconds."]}}